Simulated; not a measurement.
{"property": "how strain changes a hop's barrier", "host": "rock-salt MgO", "formula": "MgO", "defect": "F on a site of O paired with a vacancy of O", "symbol": "F_O–v_O", "method": "Plane-wave PAW DFT, in a supercell of 160 sites with one k-point away from Γ, Gaussian smearing of 0.01 eV and no symmetry, at 0 K and without vibrations, dispersion or spin–orbit coupling. The starts are the lowest form and the highest saddle of the lowest path for long-range travel that a search with elastic bands had found in r²SCAN, without strain and with an older build. That path keeps the vacancy within 4.3 Å of the guest. r²SCAN relaxed the atoms to 0.005 eV/Å without strain, and to 0.01 at each strain of the series. The saddle, to twice those forces, came from a minimum-mode search that tested its curvature and order once but not its ends, and was mostly followed by relaxations across that mode and our own Newton steps along it. HSE06 and PBEsol each moved the atoms again, without strain. Each method has its own lattice and elastic constants, and its cutoff's middle is 570 eV in r²SCAN, 510 eV in HSE06 and 510 eV in PBEsol. Each relaxed cell was searched for lower electronic states. A strained one starts from the unstrained structure and magnetic order, so another form may come lower under strain. Dipoles come from the stress less the perfect supercell's, averaged over the defect's own symmetry. Charged formation energies have Kumagai and Oba's correction, with r²SCAN's static permittivity and its slope in the strain. Their dipoles take the band edge's own slope, in place of the program's estimated offset. A barrier is a plain difference of energies.", "known_error": "This kind missed its check against measurements. The main methods missed five measured migration volumes, all small, by 93% of their mean size on average. Only one was in a host with a gap, germanium, where r²SCAN has the right sign but over twice the size. No saddle's anisotropy was checked. A migration volume can depend on the supercell's size, mostly in oxides and Ge. In r²SCAN a larger supercell changed 13 of 77 migration volumes by over 10% and 0.5 Å³, with a median of 19% among those. Ten of them were among the 32 in oxides, and two among the five in Ge.", "definitions": "Strain and stress are positive in tension. The conventional cell's a lies along x and its b in the plane of x and y, and tensors are listed as xx, yy, zz, yz, xz and xy. The elastic dipole is minus the formation energy's slope in the strain, with the atoms' chemical potentials fixed. The relaxation volume is that energy's slope in the pressure, where 1 Å³ is 6.24 meV/GPa. It's the crystal's change of volume at a fixed number of sites. An atom's listed neighbours are only its nearest, and may leave out bonds that are over about a tenth longer. So these volumes and the series leave out the new site that a vacancy's atom may take elsewhere, which its formation volume and enthalpy would include. A charged defect's values depend on where its electrons go, and have the Fermi level tied to the valence band's top unless they name the conduction band. Where a strain splits either edge, dipoles and slopes take its mean. The barrier is the saddle's energy over the lowest form's, which needn't lie beside it, and leaves out the defect's formation. The migration dipole is the saddle's less the mean over the lowest form's orientations, and a positive migration volume means that pressure raises the barrier. Under biaxial strain the crystal is a film on the named plane with a free face, and under uniaxial stress a bar along the named direction with free sides, both by linear elasticity. Slopes are for the printed orientation under each equivalent plane or direction. The series takes at each sign the one that lowers the energy most, as if the defect could turn, and does so for the form and the saddle separately, so it gives the easiest copy of this hop, which needn't be enough for long-range travel. The barrier's slopes hold only while a strain splits the lowest form's orientations by less than kT.", "notes": ["The guest and the vacancy have formal charges of one sign, so the pair may not stay together.", "At the charge +3: In the search this pair lay above its separated parts at every Fermi level, so it isn't bound, and would last only while they can't move.", "This charge needn't be the stable one at a given Fermi level.", "In r²SCAN the correction for the charge's images gives +5 Å³ of the relaxation volume of the lowest form, which is less sure for that.", "In r²SCAN the correction for the charge's images gives +5 Å³ of the relaxation volume of the saddle, which is less sure for that."], "host_crystal": {"space_group": "Fm-3m", "a_b_c_Å": {"r²SCAN": [4.204, 4.204, 4.204], "HSE06": [4.202, 4.202, 4.202], "PBEsol": [4.215, 4.215, 4.215]}, "volume_per_atom_Å3": {"r²SCAN": 9.29, "HSE06": 9.27, "PBEsol": 9.36}, "bulk_modulus_GPa": {"r²SCAN": 167, "HSE06": 167, "PBEsol": 157}, "elastic_constants_in_r²SCAN_GPa": {"C11": 310, "C12": 95, "C44": 157}, "band_gap_eV": {"r²SCAN": 5.69, "HSE06": 6.55, "PBEsol": 4.62}, "gap_under_pressure_meV_per_GPa": {"r²SCAN": 61.2, "HSE06": 64.5, "PBEsol": 61.0}}, "lowest_form": {"charge": 3, "net_spin_μB": 0, "structure_in_r²SCAN": {"point_group_within_0.1_Å": "4mm", "in_words": "One F has 1 Mg at 2.01 Å and 5 Mg at 2.20 to 2.23 Å, and lies on a site of O, which in the perfect crystal has 6 neighbours at a mean 2.10 Å. A site of O, which in the perfect crystal has 6 neighbours at a mean 2.10 Å, is empty, with 6 Mg at 2.22 to 2.30 Å from its middle.", "nearest_atoms_Å": ["F 0.00 0.00 -2.11", "Mg 0.00 0.00 -0.10", "Mg 0.00 0.00 -4.31", "Mg -2.22 0.00 -2.11", "Mg 2.22 0.00 -2.11", "Mg 0.00 2.23 -2.11", "Mg 0.00 -2.23 -2.11", "Mg 0.00 0.00 4.41", "Mg 0.00 -2.30 2.11", "Mg 2.30 0.00 2.11", "Mg -2.30 0.00 2.11", "Mg 0.00 2.30 2.11"]}, "Bader_charges_and_volumes_in_r²SCAN": "F -0.97 e and 12.1 Å³; the perfect host's Mg +1.74 e and 4.4 Å³; the perfect host's O -1.74 e and 14.1 Å³", "elastic_dipole_eV": {"r²SCAN": [12.0, 12.0, 9.1, 0.0, 0.0, 0.0], "HSE06": [11.6, 11.6, 8.7, 0.0, 0.0, 0.0], "PBEsol": [11.9, 11.9, 9.2, 0.0, 0.0, 0.0]}, "relaxation_volume_Å3": {"r²SCAN": 10.6, "HSE06": 10.2, "PBEsol": 11.2}, "relaxation_volume_with_the_Fermi_level_at_the_conduction_band_Å3": {"r²SCAN": 40.0, "HSE06": 41.2, "PBEsol": 40.5}}, "saddle": {"charge": 3, "net_spin_μB": 0, "structure_in_r²SCAN": {"point_group_within_0.1_Å": "m", "in_words": "One F has 5 Mg at 2.02 to 2.25 Å, and lies 0.28 Å from a site of O, which in the perfect crystal has 6 neighbours at a mean 2.10 Å. One O lies between the sites, with 2 Mg at 1.82 to 1.86 Å and 2 Mg at 2.25 Å. A site of O, which in the perfect crystal has 6 neighbours at a mean 2.10 Å, is empty, with 6 Mg at 2.16 to 2.35 Å from its middle. A site of O, which in the perfect crystal has 6 neighbours at a mean 2.10 Å, is empty, with 6 Mg at 2.16 to 2.34 Å from its middle. The host's other largest moves are Mg by 0.38 Å.", "nearest_atoms_Å": ["O -0.25 0.27 0.24", "F 0.86 -1.65 -0.86", "Mg 0.97 0.90 -0.97", "Mg -1.53 0.68 1.53", "Mg 0.76 -3.66 -0.76", "Mg 0.76 -1.45 -2.95", "Mg 2.95 -1.45 -0.76", "Mg -1.37 -1.47 -0.63", "Mg 0.63 -1.47 1.36", "Mg 0.72 2.94 1.33", "Mg -1.34 2.94 -0.72", "Mg -1.34 0.68 -3.01", "Mg 3.02 0.68 1.34", "Mg 0.73 0.69 3.65", "Mg -3.65 0.69 -0.74"]}, "Bader_charges_and_volumes_in_r²SCAN": "F -0.96 e and 11.7 Å³; O -1.71 e and 18.4 Å³", "elastic_dipole_eV": {"r²SCAN": [16.8, 17.7, 16.8, -1.2, -7.7, 1.2], "HSE06": [16.4, 17.4, 16.4, -1.2, -7.6, 1.2], "PBEsol": [16.6, 17.1, 16.6, -1.2, -7.2, 1.2]}, "relaxation_volume_Å3": {"r²SCAN": 16.4, "HSE06": 16.0, "PBEsol": 17.1}, "relaxation_volume_with_the_Fermi_level_at_the_conduction_band_Å3": {"r²SCAN": 45.9, "HSE06": 47.0, "PBEsol": 46.4}}, "hop": {"largest_moves_between_its_ends": "O by (1.9, 0.0, 1.9) Å", "barrier_eV": {"r²SCAN": 1.62, "HSE06": 1.56, "PBEsol": 1.52}, "migration_dipole_eV": {"r²SCAN": [5.9, 6.8, 5.9, -1.2, -7.7, 1.2], "HSE06": [5.8, 6.7, 5.8, -1.2, -7.6, 1.2], "PBEsol": [5.7, 6.2, 5.7, -1.2, -7.2, 1.2]}, "migration_volume_Å3": {"r²SCAN": 5.9, "HSE06": 5.8, "PBEsol": 5.9}, "slopes_of_the_barrier": {"meV_per_%_of_biaxial_strain": {"(0 0 1), (1 0 0)": {"r²SCAN": -90, "HSE06": -88, "PBEsol": -83}, "(0 1 0)": {"r²SCAN": -76, "HSE06": -72, "PBEsol": -75}}, "meV_per_%_of_strain_under_uniaxial_stress": {"[1 1 0], [0 1 -1]": {"r²SCAN": -56, "HSE06": -55, "PBEsol": -51}, "[1 -1 0], [0 1 1]": {"r²SCAN": -30, "HSE06": -29, "PBEsol": -27}, "[1 0 -1]": {"r²SCAN": -116, "HSE06": -114, "PBEsol": -112}, "[1 0 1]": {"r²SCAN": 45, "HSE06": 45, "PBEsol": 42}}}, "classical_rates_with_an_assumed_prefactor_of_1e13_per_s": {"at_400_°C": {"log10_of_hops_per_s": {"r²SCAN": 0.9, "HSE06": 1.4, "PBEsol": 1.6}, "factor_at_1_GPa_of_pressure": {"r²SCAN": 0.53, "HSE06": 0.53, "PBEsol": 0.53}, "range_of_the_methods_in_decades": 0.7}}}, "agreement_of_the_methods": "Each of the defect's volumes and slopes has 3 methods. Of the 11 that aren't close to zero, they agree on every sign, and their range is a median 6% of the largest size.", "series_in_r²SCAN": {"hydrostatic_pressure": {"volume_change_%": [-1.5, 0.0, 1.5], "pressure_GPa": [2.58, 0.0, -2.42], "lowest_form": {"mean_distance_from_F_to_its_6_nearest_Mg_Å": [2.17, 2.183, 2.195], "mean_distance_from_an_empty_site_of_O_to_its_neighbours_Å": [2.271, 2.286, 2.301]}, "saddle": {"mean_distance_from_F_to_its_5_nearest_Mg_Å": [2.129, 2.14, 2.151], "mean_distance_from_an_empty_site_of_O_to_its_neighbours_less_any_that_has_left_its_site_Å": [2.252, 2.266, 2.28]}, "barrier_eV": [1.708, 1.615, 1.524]}, "biaxial_strain_on_(0 0 1)_unless_another_is_named": {"strain_%": [-2.0, -1.0, 0.0, 1.0, 2.0], "stress_GPa": [-7.88, -3.7, 0.0, 3.26, 6.12], "volume_change_per_unit_strain": 1.39, "lowest_form": {"plane": ["(0 1 0)", "(0 1 0)", null, "(0 0 1)", "(0 0 1)"], "mean_distance_from_F_to_its_6_nearest_Mg_Å": [2.162, 2.172, 2.183, 2.196, 2.209], "mean_distance_from_an_empty_site_of_O_to_its_neighbours_Å": [2.258, 2.272, 2.286, 2.301, 2.316]}, "saddle": {"plane": ["(0 1 0)", "(0 1 0)", null, "(0 0 1)", "(0 0 1)"], "mean_distance_from_F_to_its_5_nearest_Mg_Å": [2.097, 2.118, 2.14, 2.144, 2.15], "mean_distance_from_an_empty_site_of_O_to_its_neighbours_less_any_that_has_left_its_site_Å": [2.242, 2.254, 2.266, 2.279, 2.292]}, "barrier_eV": [1.792, 1.705, 1.615, 1.548, 1.474]}, "uniaxial_stress_along_[1 1 0]_unless_another_is_named": {"strain_%": [-1.0, 0.0, 1.0], "stress_GPa": [-3.4, 0.0, 3.19], "volume_change_per_unit_strain": 0.66, "lowest_form": {"direction": ["[1 0 -1]", null, "[1 1 0]"], "mean_distance_from_F_to_its_6_nearest_Mg_Å": [2.178, 2.183, 2.189], "mean_distance_from_an_empty_site_of_O_to_its_neighbours_Å": [2.279, 2.286, 2.293]}, "saddle": {"direction": ["[1 0 1]", null, "[1 0 -1]"], "mean_distance_from_F_to_its_5_nearest_Mg_Å": [2.132, 2.14, 2.154], "mean_distance_from_an_empty_site_of_O_to_its_neighbours_less_any_that_has_left_its_site_Å": [2.26, 2.266, 2.271]}, "barrier_eV": [1.578, 1.615, 1.514]}}, "run_times": ["r²SCAN relaxation and search for lower states of the perfect supercell, in the DFT code (160 atoms): 104 s on 8 vCPUs (AMD EPYC).", "r²SCAN relaxation and search for lower states, in the DFT code (159 atoms): 151 s on 8 vCPUs (AMD EPYC).", "r²SCAN relaxations and searches for lower states under strain of the perfect supercell, in the DFT code, 6 runs (160 atoms): 143 to 324 s each on 8 vCPUs (AMD EPYC).", "r²SCAN relaxations and searches for lower states under strain, in the DFT code (159 atoms): 1,006 s on 8 vCPUs (AMD EPYC).", "r²SCAN saddle search and search for lower states, in the DFT code (159 atoms): 584 s on 8 vCPUs (AMD EPYC).", "r²SCAN saddle searches and searches for lower states under strain, in the DFT code (159 atoms): 1,416 s on 8 vCPUs (AMD EPYC 9755).", "HSE06 relaxation and search for lower states of the perfect supercell, in the DFT code (160 atoms): 27 s on one H100.", "HSE06 relaxation and search for lower states, in the DFT code (159 atoms): 24 s on one H100.", "HSE06 saddle search and search for lower states, in the DFT code (159 atoms): 24 s on one H100.", "PBEsol relaxation and search for lower states of the perfect supercell, in the DFT code (160 atoms): 60 s on 8 vCPUs (AMD EPYC).", "PBEsol relaxation and search for lower states, in the DFT code (159 atoms): 64 s on 8 vCPUs (AMD EPYC).", "PBEsol saddle search and search for lower states, in the DFT code (159 atoms): 89 s on 8 vCPUs (AMD EPYC)."]}